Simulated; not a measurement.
{"series": "dissociative adsorption, as the crystal changes (reaction: PCl₃(g) → PCl₂* + Cl*; face: (110); cover of the other sites: H; site: two bonded surface atoms)", "what_changes": "the crystal", "about": "These values are gathered from the members' own records, and the series may have further members that aren't given here. A pair of members is compared in the methods that have both. The methods disagree on it if two put it in opposite orders, each by more than any stated margin, and it's otherwise too close to tell if one is within that margin. Signs are counted likewise. A percentage is null where the mean size is within the margin. Agreement between methods doesn't show that they're right.", "quantities": [{"quantity": "the adsorption energy, in eV", "methods_and_checks": ["Plane-wave PAW DFT on slabs in the DFT code, with no zero-point terms. A learned potential proposed the structures, r²SCAN+rVV10 converged them, and any other method is a single point on those. This sort of step missed our check against measurements. Against 3 measured activation energies of hydrides' and HCl's sticking on Si(001) and Ge(001), with zero-point terms added and the lowest of our mechanisms for each, r²SCAN+rVV10 was off by 0.33 eV on average (98% of their mean size), and too low in each. On the same structures the error was 0.26 eV (77%) in HSE06-D3(BJ), 0.21 eV (62%) in rev-vdW-DF2, 0.19 eV (57%) in RPBE. An apparent activation energy of sticking is only a rough measure of the saddle's energy from the gas. RPBE has no dispersion term, so can put a state that dispersion binds, as it does a large adsorbed molecule, far too high. The methods' agreement is therefore also counted without it. A value “on a cluster” is a hybrid's on the slab, corrected to the named method on a cluster that is cut from it, and so isn't independent of that hybrid's."], "members": [{"member": "Ge, at two bonded surface atoms (bare Ge and bare Ge)", "note": "Its own record lists a doubt.", "r²SCAN+rVV10": -0.59, "HSE06-D3(BJ)": -0.75, "rev-vdW-DF2": -0.41, "RPBE": 0.37, "ωB97M-V on a cluster": -0.59}, {"member": "Si, at two bonded surface atoms (bare Si and bare Si)", "r²SCAN+rVV10": -0.67, "CCSD(T) on a cluster": -0.63, "HSE06-D3(BJ)": -0.84, "rev-vdW-DF2": -0.53, "RPBE": 0.31, "ωB97M-V on a cluster": -0.63}], "agreement": {"margin": 0.03, "all methods but RPBE and ωB97M-V on a cluster and CCSD(T) on a cluster": {"on_each_member's_sign": {"agree": 2, "disagree": 0}, "on_each_pair's_order": {"agree": 1, "disagree": 0}}, "all methods": {"on_each_member's_sign": {"agree": 0, "disagree": 2}, "on_each_pair's_order": {"agree": 1, "disagree": 0}}, "HSE06-D3(BJ) against r²SCAN+rVV10": {"on_each_member's_sign": {"agree": 2, "disagree": 0}, "on_each_pair's_order": {"agree": 1, "disagree": 0}, "mean_difference": -0.165, "mean_absolute_difference_as_percent_of_the_mean_size": 26.2, "mean_absolute_difference_in_changes_between_members_as_percent_of_their_mean_size": 12.5}, "rev-vdW-DF2 against r²SCAN+rVV10": {"on_each_member's_sign": {"agree": 2, "disagree": 0}, "on_each_pair's_order": {"agree": 1, "disagree": 0}, "mean_difference": 0.16, "mean_absolute_difference_as_percent_of_the_mean_size": 25.4, "mean_absolute_difference_in_changes_between_members_as_percent_of_their_mean_size": 50.0}, "RPBE against r²SCAN+rVV10": {"on_each_member's_sign": {"agree": 0, "disagree": 2}, "on_each_pair's_order": {"agree": 1, "disagree": 0}, "mean_difference": 0.97, "mean_absolute_difference_as_percent_of_the_mean_size": 154.0, "mean_absolute_difference_in_changes_between_members_as_percent_of_their_mean_size": 25.0}, "ωB97M-V on a cluster against r²SCAN+rVV10": {"on_each_member's_sign": {"agree": 2, "disagree": 0}, "on_each_pair's_order": {"agree": 1, "disagree": 0}, "mean_difference": 0.02, "mean_absolute_difference_as_percent_of_the_mean_size": 3.2, "mean_absolute_difference_in_changes_between_members_as_percent_of_their_mean_size": 50.0}}}, {"quantity": "the reaction energy, in eV", "methods_and_checks": ["Plane-wave PAW DFT on slabs in the DFT code, with no zero-point terms. A learned potential proposed the structures, r²SCAN+rVV10 converged them, and any other method is a single point on those. This sort of step missed our check against measurements. Against 3 measured activation energies of hydrides' and HCl's sticking on Si(001) and Ge(001), with zero-point terms added and the lowest of our mechanisms for each, r²SCAN+rVV10 was off by 0.33 eV on average (98% of their mean size), and too low in each. On the same structures the error was 0.26 eV (77%) in HSE06-D3(BJ), 0.21 eV (62%) in rev-vdW-DF2, 0.19 eV (57%) in RPBE. An apparent activation energy of sticking is only a rough measure of the saddle's energy from the gas. RPBE has no dispersion term, so can put a state that dispersion binds, as it does a large adsorbed molecule, far too high. The methods' agreement is therefore also counted without it. A value “on a cluster” is a hybrid's on the slab, corrected to the named method on a cluster that is cut from it, and so isn't independent of that hybrid's."], "members": [{"member": "Ge, at two bonded surface atoms (bare Ge and bare Ge)", "note": "Its own record lists a doubt.", "r²SCAN+rVV10": -2.28, "HSE06-D3(BJ)": -2.5, "rev-vdW-DF2": -1.87, "RPBE": -0.97, "ωB97M-V on a cluster": -2.44}, {"member": "Si, at two bonded surface atoms (bare Si and bare Si)", "r²SCAN+rVV10": -3.08, "CCSD(T) on a cluster": -3.24, "HSE06-D3(BJ)": -3.25, "rev-vdW-DF2": -2.82, "RPBE": -1.84, "ωB97M-V on a cluster": -3.21}], "agreement": {"margin": 0.03, "all methods but RPBE and ωB97M-V on a cluster and CCSD(T) on a cluster": {"on_each_member's_sign": {"agree": 2, "disagree": 0}, "on_each_pair's_order": {"agree": 1, "disagree": 0}}, "all methods": {"on_each_member's_sign": {"agree": 2, "disagree": 0}, "on_each_pair's_order": {"agree": 1, "disagree": 0}}, "HSE06-D3(BJ) against r²SCAN+rVV10": {"on_each_member's_sign": {"agree": 2, "disagree": 0}, "on_each_pair's_order": {"agree": 1, "disagree": 0}, "mean_difference": -0.195, "mean_absolute_difference_as_percent_of_the_mean_size": 7.3, "mean_absolute_difference_in_changes_between_members_as_percent_of_their_mean_size": 6.3}, "rev-vdW-DF2 against r²SCAN+rVV10": {"on_each_member's_sign": {"agree": 2, "disagree": 0}, "on_each_pair's_order": {"agree": 1, "disagree": 0}, "mean_difference": 0.335, "mean_absolute_difference_as_percent_of_the_mean_size": 12.5, "mean_absolute_difference_in_changes_between_members_as_percent_of_their_mean_size": 18.7}, "RPBE against r²SCAN+rVV10": {"on_each_member's_sign": {"agree": 2, "disagree": 0}, "on_each_pair's_order": {"agree": 1, "disagree": 0}, "mean_difference": 1.27, "mean_absolute_difference_as_percent_of_the_mean_size": 47.6, "mean_absolute_difference_in_changes_between_members_as_percent_of_their_mean_size": 8.7}, "ωB97M-V on a cluster against r²SCAN+rVV10": {"on_each_member's_sign": {"agree": 2, "disagree": 0}, "on_each_pair's_order": {"agree": 1, "disagree": 0}, "mean_difference": -0.145, "mean_absolute_difference_as_percent_of_the_mean_size": 5.4, "mean_absolute_difference_in_changes_between_members_as_percent_of_their_mean_size": 3.8}}}]}